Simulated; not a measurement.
{"formula": "NaHoS2", "space_group": "R-3m", "property": "electronic permittivity and Born charges", "method": {"name": "HSE06 perturbation theory, with the ions held, on the structure from r²SCAN", "program": "our DFT code", "known_error": "In our tests of HSE06 on 19 crystals without moments, the electronic permittivity was typically 2% from the measured one, and at worst 35% too low, but no tested crystal had 4f in the core."}, "notes": ["The indices and the reflectance, at normal incidence, hold well below the gap and above the vibrations, and the polarisability is by Clausius and Mossotti's relation. A single permittivity is a mean over directions, and the single index and the reflectance follow from the mean electronic permittivity. The principal indices are listed lowest first, and the birefringence is their spread.", "Tensors have x along a and y in the plane of a and b, and a Born tensor is that of the atom at its site's listed position, with a row for each direction of the field.", "The structure's stability wasn't tested in HSE06.", "The remaining notes are on the crystal's structure and ground state.", "Ho is calculated as trivalent, with its 4f electrons held in the core, so their moment and levels are left out. Its PAW file is pslibrary's, regenerated with an added f projector that was set by agreement with VASP.", "The gap in r²SCAN is usually too narrow, but the 4f levels that are left out, above all Pr's and Tb's, can really lie inside a wide gap, and make the real one narrower still."], "caution": "The crystal's structure or ground state is in some doubt; see the notes after the results.", "structure": {"cell": {"a": 3.949, "c": 19.832}, "sites": [["Na", "3a", 0, 0, 0], ["Ho", "3b", 0, 0, 0.5], ["S", "6c", 0, 0, 0.2424]], "relaxed_in": "r²SCAN", "starting_structure": "a measured one from the Crystallography Open Database"}, "values": {"electronic_permittivity": 4.65, "refractive_index": 2.16, "principal_refractive_indices": [1.992, 2.234, 2.234], "birefringence": 0.242, "reflectance_below_the_gap": 0.134, "electronic_polarisability_Å3_per_formula_unit": 11.7, "electronic_permittivity_tensor": [[4.99, 0, 0], [0, 4.99, 0], [0, 0, 3.97]], "born_charges_e": [{"site": "Na", "mean": 1.25, "tensor": [[1.07, 0, 0], [0, 1.07, 0], [0, 0, 1.61]]}, {"site": "Ho", "mean": 3.45, "tensor": [[4.15, 0, 0], [0, 4.15, 0], [0, 0, 2.03]]}, {"site": "S", "mean": -2.35, "tensor": [[-2.61, 0, 0], [0, -2.61, 0], [0, 0, -1.82]]}]}, "ground_state": {"method": "r²SCAN", "program": "our DFT code", "energy_above_hull_meV_per_atom": 0, "magnetic_order_without_4f_moments": "none"}, "notes_on_the_results": {"notes": ["The remaining notes are on the crystal's structure and ground state.", "Learned potentials relaxed some other structures of this formula and put them higher, and DFT didn't calculate them, so one may still be lower."]}, "run_times": {"this_property": ["Our DFT code, HSE06 single point (4 atoms, 32 k-points): 9 s on 16 vCPUs (AMD EPYC).", "Our DFT code, HSE06 DFPT permittivity and Born charges with their ground state (4 atoms, 32 k-points, 256-point k-mesh for the field's response in a reduced basis, 400-point k-mesh for the sum of the electric susceptibility, 3×3×3 k-mesh for the exact exchange in that response): 3.5 min on 16 vCPUs (AMD EPYC).", "Together these used 58 vCPU-minutes."]}}